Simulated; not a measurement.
{"formula": "MgZn2Ga3", "space_group": "R-3m", "property": "optical response and colour of a metal", "method": {"name": "r²SCAN", "program": "dft", "known_error": "In our tests on 21 metals, its reflectance near 633 nm missed the measured one by 4 percentage points in the median, but by 19 to 28 in copper, TiN and AuAl₂, and in an earlier test by 38 in VN."}, "notes": ["The spectrum is that of independent particles, without local fields or spin–orbit coupling. The free electrons' damping isn't calculated, but taken as 0.1 eV. The transitions between bands are smeared by 0.1 eV, and their lifetimes, which would smooth peaks and dips, are left out.", "A reflectance is a flat surface's at normal incidence, and the colour is that of its mirror reflection in daylight. They and ε are means over polarisations. The film is free-standing and has that mean ε, and the sunlight is AM1.5G. The sphere is far smaller than the wavelength, and a value for a range is a mean over photon energy.", "The lowest plasmon is taken as the first energy at which ε₁ rises through zero with an ε₂ under 2, or under 5 if that zero is sharp. The strongest peak of energy loss can lie far higher. Over 8 eV ε₁ often grazes zero, so the plasmon can be many eV wide, and another zero could have counted. Its energy hasn't been tested against measurement."], "caution": "The crystal's structure or ground state is in some doubt; see the notes after the results.", "structure": {"cell": {"a": 5.424, "c": 24.568}, "sites": [["Mg", "6c", 0, 0, 0.1953], ["Zn", "3a", 0, 0, 0], ["Zn", "9e", 0.5, 0, 0], ["Ga", "18h", 0.1651, 0.8349, 0.5721]], "relaxed_in": "r²SCAN", "starting_structure": "a calculated one from the Alexandria database"}, "values": {"unscreened_plasma_energy_of_free_electrons_eV": 7.49, "least_unscreened_plasma_energy_over_polarisations_eV": 5.63, "polarisation_of_plasmon_and_onset": "across c", "lowest_plasmon_eV": 13.25, "interband_onset_eV": null, "reflectance_percent": {"450 nm": 83, "550 nm": 85, "633 nm": 85, "650 nm": 85}, "permittivity_at_633_nm": {"ε1": -37, "ε2": 24}, "interband_ε2": {"0.5 eV": 174, "0.75 eV": 103, "1 eV": 78, "1.25 eV": 56, "1.5 eV": 43, "2 eV": 23, "3 eV": 9.5, "5 eV": 2.4}, "plasmonic_quality_−ε1/ε2_at_633_nm": 1.5, "colour_CIELAB": {"L*": 94, "a*": 0, "b*": 1, "C*": 1}, "sunlight_absorbed_by_an_opaque_piece_percent": 16, "daylight_through_a_10_nm_film_percent": 12, "width_of_hyperbolic_range_eV": 0.0, "absorption_of_a_small_sphere_in_water_um2_per_um3": {"400 to 700 nm": 5.4, "700 to 1350 nm": 1.4}, "mean_interband_ε2_from_800_to_2500_nm": 82}, "ground_state": {"method": "r²SCAN", "program": "dft", "energy_above_hull_meV_per_atom": 95, "magnetic_order": "none"}, "notes_on_the_results": {"notes": ["The free electrons' plasma energy is 7.49 eV (8.3 across c and 5.6 along c). The plasmon is given for light polarised across c, where the crystal conducts best. With the transitions between bands, the lowest plasmon lies at 13.25 eV, where that polarisation's ε₁ rises through zero and ε₂, with the free electrons' part, is 0.29.", "For light polarised across c, the ε₂ of the transitions between bands is already over 1 at 0.3 eV, the lowest energy that is looked at, so no onset is given. A clear window, in which it stays under 1 just above the plasmon, is looked for only where the plasmon lies under 5 eV.", "At 633 nm, by axis, ε is −44 + 17i across c and −23 + 39i along c. Depending on the polarisation, it reflects 90% across c and 75% along c, a contrast of 15 points.", "The absorption of a small sphere of it in water has no strong, clear peak between 0.5 and 5 eV, but rises to 62 μm² per μm³ by 5 eV. The sphere's plasmon needs ε₁ near −3.5 and a small ε₂.", "The remaining notes are on the crystal's structure and ground state.", "The crystal's relaxation moved far from the starting structure."]}, "run_times": {"this_property": ["r²SCAN single point with independent-particle optics (12 atoms, 320 k-points, 138 bands, k·p interpolation between the k-points): 90 s on 4 vCPUs (AMD EPYC)."]}}